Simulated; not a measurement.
{"material": "amorphous Ta₂O₅", "defect": "electrons trapped by the film itself, singly and as a closed-shell pair", "method": "These results are calculated by density functional theory, in the hybrid HSE06 unless a key names another functional. The film is modelled by 6 periodic cells, with no surface, which were chosen from 8 for a low energy and a wide gap. First the learned potential PET-MAD-S 1.6 quenched them from the melt at about 70 K/ps, with springs to keep hot anions from pairing. r²SCAN then aged each by keeping whichever of over 100 local disturbances lowered it, and r²SCAN+rVV10 relaxed it to zero stress. Plain r²SCAN then relaxed its atoms once more. Each site is one cell, with the deepest trap that was found in it at each charge. A pair can lie elsewhere than a single carrier, or switch several bonds, so U needn't be one trap's. Our plane-wave PAW DFT code relaxed each charge at fixed volume and spin, first in r²SCAN (500 eV) from distorted starts and from the neighbouring charges' structures, and then in HSE06 (450 eV) from the best of those, at Γ. Spin–orbit coupling and zero-point motion are left out. Charged cells have Kumagai and Oba's correction, and vertical levels that of Gake et al., both in our own code, with the film's dielectric constants from perturbation theory in r²SCAN, at Γ in one to three of its cells.", "known_error": "In our tests, mostly on vacancies, H and main-group guests in oxides and nitrides, a site's thermodynamic level in HSE06 moved by 0.05 eV in VASP at the same structures (root mean square), by 0.2 in a cell four times as large, and by 0.2 with 60% more starts, which moved a mean of six sites by 0.1. Most hardly moved, and a few by 1 eV or more. Those starts moved HSE06's vertical levels by 0.4 eV, and formation energies in both HSE06 and r²SCAN by 0.2, apart from two sites in Si₃N₄. Where we compared them, HSE06's gaps of such cells lay from about 1.5 eV under measured ones (SiO₂ and AlN) to about 1 over (Nb₂O₅), so whether a level near an edge is in a real film's gap isn't settled.", "check_against_measurements": "In HSE06, eleven vertical levels in amorphous oxides were 0.9 eV from measured absorption, photoemission and detrapping energies (root mean square), which misses our bar of 0.6, though an absorption also has the attraction that these leave out. The error in a change was 1.2 eV, against 2.1 for predicting none. HSE06's thermodynamic levels in two silicate glasses failed against redox potentials in melts: under 80% of pairs were in order, and changes were worse than predicting none. A melt compensates each charge and these cells don't, and the errors follow the defect's charge, by about 1 eV for each unit.", "definitions": "A level is the Fermi level at which two relaxed charges are equal in energy, whatever barrier lies between them. A vertical level keeps the atoms of its first charge, and has no attraction between electron and hole. Each method's edges are its own highest filled and lowest empty levels of the same cell with nothing added. They can be tail states, and they and the film's own traps can lie on the miscoordinated atoms that a fast quench leaves. U is the level at which a charge gains an electron less that at which it loses one. A carrier counts as spread if under about half of it lies in a sphere of 15 atoms' volume. So small a cell can't hold a shallow, hydrogen-like state. A state with no unpaired electron is spin-restricted. Each method has its own state of each charge, which is the lowest that it found, except that one with a spread carrier has to be 0.7 eV lower to count. Charges that weren't tried can be lower, as the film itself can trap further carriers. A bond is any contact within 0.45 Å of the covalent radii's sum that no third atom bridges at over 80°. An atom's spin or share is that in its Voronoi cell.", "charges_tried": ["0", "−1", "−2"], "site": "4 of 6", "the_host_cells_atoms_by_number_of_bonds_in_r2scan": {"O": {"2": 60, "3": 15}, "Ta": {"4": 1, "5": 14, "6": 14, "7": 1}}, "structure_before_relaxing_made_from_the_r2scan_host": {"lattice_angstrom": [[11.385, -0.149, 0.019], [-0.15, 11.592, -0.033], [0.018, -0.032, 11.585]], "positions_angstrom": {"O1": [10.08, 2.67, 7.03], "O2": [6.6, 0.81, 3.03], "O3": [1.36, 6.99, 7.25], "O4": [3.78, 0.42, 7.86], "O5": [0.48, 7.33, 9.8], "O6": [8.26, 4.22, 11.68], "O7": [0.49, 2.14, 9.58], "O8": [6.89, 9.37, 9.47], "O9": [7.6, 3.61, 7.08], "O10": [2.51, 10.36, 0.51], "O11": [4.69, 9.65, 7.81], "O12": [7.02, 8.35, 1.96], "O13": [11.04, 9.82, 5.12], "O14": [7.84, -1.3, 3.63], "O15": [6.18, 9.3, 5.57], "O16": [6.3, 3.47, 1.63], "O17": [4.39, 12.11, 4.33], "O18": [3.3, 6.65, 11.03], "O19": [7.62, 5.57, 5.23], "O20": [2.9, 8.93, 9.8], "O21": [3.16, 3.26, 3.51], "O22": [10.96, 4.2, 2.57], "O23": [5.86, 11.61, 6.14], "O24": [5.0, 9.76, 3.15], "O25": [5.49, 5.91, 6.39], "O26": [0.71, 3.21, 4.6], "O27": [2.99, 5.38, 8.45], "O28": [10.39, 6.23, 0.28], "O29": [1.05, 8.03, 0.74], "O30": [7.23, 1.32, 10.94], "O31": [9.91, 0.61, 10.91], "O32": [1.83, 5.92, 3.08], "O33": [3.13, 7.97, 2.15], "O34": [2.7, 1.44, 5.53], "O35": [10.83, 11.57, 8.2], "O36": [8.93, 3.02, 9.53], "O37": [5.44, 6.15, 1.56], "O38": [9.92, 4.56, 5.12], "O39": [10.57, 9.06, 7.38], "O40": [4.81, 8.71, 12.05], "O41": [4.74, -0.13, -0.85], "O42": [8.76, 2.34, 4.22], "O43": [1.4, 4.73, 10.34], "O44": [5.26, 4.44, 10.68], "O45": [5.44, 7.28, 4.06], "O46": [7.19, 8.03, 7.38], "O47": [10.53, 6.99, 5.65], "O48": [8.61, 5.39, 2.57], "O49": [8.7, 2.24, 1.59], "O50": [7.46, 10.57, 0.38], "O51": [10.63, 3.26, 0.09], "O52": [1.69, 3.47, 1.33], "O53": [5.51, 6.9, 9.08], "O54": [4.97, 2.94, 6.67], "O55": [10.93, 4.89, 8.23], "O56": [8.29, 5.77, 8.56], "O57": [1.56, 8.15, 4.63], "O58": [6.59, 11.63, 8.61], "O59": [1.82, 9.71, 7.11], "O60": [1.99, 11.42, 9.68], "O61": [3.05, 2.33, 10.8], "O62": [9.18, 7.98, 10.01], "O63": [1.12, 0.97, 0.16], "O64": [9.67, 8.7, 1.1], "O65": [7.14, 6.5, 11.04], "O66": [0.72, 9.73, 2.76], "O67": [3.63, 1.03, 1.75], "O68": [6.24, 3.42, 4.28], "O69": [1.26, 0.86, 3.19], "O70": [10.63, 0.6, 5.22], "O71": [8.32, 10.63, 6.8], "O72": [10.82, 6.96, 3.08], "O73": [11.19, 9.85, 10.6], "O74": [8.25, 7.74, 4.51], "O75": [9.77, 11.05, 2.4], "Ta76": [10.14, 10.75, 6.67], "Ta77": [4.39, 1.2, 6.33], "Ta78": [9.17, 4.08, 8.09], "Ta79": [6.02, 10.81, 4.24], "Ta80": [3.07, 0.58, 0.01], "Ta81": [1.41, 4.15, 3.03], "Ta82": [7.3, 2.46, 2.95], "Ta83": [11.18, 10.98, 3.55], "Ta84": [1.27, 3.03, 11.06], "Ta85": [6.26, 4.25, 5.96], "Ta86": [4.24, 5.78, 9.75], "Ta87": [8.92, 2.14, 11.29], "Ta88": [6.42, 4.98, 0.48], "Ta89": [9.8, 4.78, 1.17], "Ta90": [3.02, 1.44, 3.56], "Ta91": [6.43, 11.18, 10.41], "Ta92": [1.08, 5.91, 8.8], "Ta93": [5.16, 7.96, 2.25], "Ta94": [10.33, 2.7, 5.2], "Ta95": [8.29, 9.75, 1.81], "Ta96": [1.19, 7.81, 2.8], "Ta97": [0.49, 8.29, 6.22], "Ta98": [10.72, 8.1, 11.14], "Ta99": [2.96, 10.22, 8.42], "Ta100": [6.54, 9.98, 7.49], "Ta101": [7.51, 7.32, 9.38], "Ta102": [2.94, 8.55, 11.71], "Ta103": [0.22, 0.26, 10.04], "Ta104": [6.63, 7.31, 5.51], "Ta105": [9.4, 6.22, 4.26]}}, "gap_in_hse06_ev": 5.05, "gap_in_r2scan_ev": 3.94, "levels": [{"charges": "0/−1", "above_valence_edge_in_hse06_ev": 4.83, "below_conduction_edge_in_hse06_ev": 0.22, "above_valence_edge_in_r2scan_ev": 3.9}, {"charges": "−1/−2", "above_valence_edge_in_hse06_ev": 4.67, "below_conduction_edge_in_hse06_ev": 0.39, "above_valence_edge_in_r2scan_ev": 3.96}, {"charges": "0/−2", "above_valence_edge_in_hse06_ev": 4.75, "below_conduction_edge_in_hse06_ev": 0.3, "above_valence_edge_in_r2scan_ev": 3.93}], "vertical_levels": [{"from_charge": "−1", "to_charge": "0", "above_valence_edge_in_hse06_ev": 4.25, "below_conduction_edge_in_hse06_ev": 0.81}, {"from_charge": "−2", "to_charge": "−1", "above_valence_edge_in_hse06_ev": 3.74, "below_conduction_edge_in_hse06_ev": 1.32}], "u_by_charge_in_hse06_ev": {"−1": -0.16}, "states_in_hse06": [{"charge": "0", "unpaired_electrons": 0, "lowest_of_the_charges_tried_at_fermi_levels": "below 4.75 eV", "unpaired_electrons_tried_in_either_method": [0], "starts": {"HSE06": 1, "r²SCAN": 2}, "largest_force_ev_per_angstrom": 0.014}, {"charge": "−1", "unpaired_electrons": 1, "carriers": "bound", "correction_included_in_hse06_ev": 0.05, "atoms_with_most_spin": [{"atom": "Ta87", "spin": 0.37, "bonds": "O at 1.88, O at 1.94, O at 1.95, O at 1.96, O at 2.12, O at 2.26 Å"}, {"atom": "Ta91", "spin": 0.15, "bonds": "O at 1.86, O at 1.86, O at 1.88, O at 1.99, O at 2.14 Å"}, {"atom": "Ta78", "spin": 0.11, "bonds": "O at 1.79, O at 1.95, O at 1.95, O at 1.96, O at 1.99 Å"}], "other_minima": [{"uncorrected_energy_over_this_in_hse06_ev": 0.08, "unpaired_electrons": 1}], "unpaired_electrons_tried_in_either_method": [1], "starts": {"HSE06": 6, "r²SCAN": 9}, "largest_force_ev_per_angstrom": 0.041, "relaxed_positions_of_atoms_that_moved_over_0.15_angstrom": {"O49": [8.76, 2.48, 1.61]}}, {"charge": "−2", "unpaired_electrons": 0, "carriers": "bound", "lowest_of_the_charges_tried_at_fermi_levels": "above 4.75 eV", "correction_included_in_hse06_ev": 0.21, "trapped_pairs": [{"what": "a pair of electrons", "mainly_on": [{"atom": "Ta87", "share": 0.29, "bonds": "O at 1.94, O at 2.00, O at 2.00, O at 2.03, O at 2.05, O at 2.20 Å"}, {"atom": "Ta89", "share": 0.27, "bonds": "O at 1.85, O at 1.99, O at 2.03, O at 2.05, O at 2.06, O at 2.33 Å"}]}], "unpaired_electrons_tried_in_either_method": [0], "starts": {"HSE06": 1, "r²SCAN": 18}, "largest_force_ev_per_angstrom": 0.027, "relaxed_positions_of_atoms_that_moved_over_0.15_angstrom": {"O1": [9.99, 2.54, 7.06], "O6": [8.05, 4.4, 11.67], "O7": [0.65, 2.05, 9.59], "O34": [2.68, 1.24, 5.51], "O36": [9.07, 3.36, 9.44], "O38": [9.78, 4.55, 5.54], "O44": [5.15, 4.41, 10.55], "O48": [8.71, 5.24, 2.79], "O49": [8.71, 2.53, 1.56], "O51": [10.85, 3.16, 0.14], "O53": [5.48, 6.92, 8.87], "O55": [11.02, 4.9, 8.08], "O56": [8.34, 5.89, 8.4], "O65": [6.9, 6.53, 10.89], "Ta78": [9.21, 4.24, 7.84], "Ta87": [9.02, 2.49, 11.17], "Ta88": [6.26, 4.95, 0.41], "Ta89": [9.76, 4.57, 1.14], "Ta91": [6.54, 11.33, 10.42], "Ta98": [10.66, 7.97, 11.18], "Ta103": [0.14, 0.21, 10.17]}}]}